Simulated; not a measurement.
{"formula": "Sc2ZrRu3Si3", "space_group": "Amm2", "property": "plasma frequency and Fermi velocity", "method": {"name": "r²SCAN", "program": "The DFT code and BoltzTraP2 26.3.1", "known_error": "In our tests on 28 metals, its plasma frequencies missed the measured ones by 13% in the median and were mostly too high, most of all in the magnets Fe and FeSn, at 1.7 and 2.6 times the measured."}, "notes": ["BoltzTraP2 interpolated the bands from 253 irreducible k-points. The sums over the Fermi surface are at 300 K, without spin–orbit coupling. The plasma frequency is Drude's, unscreened. All electrons are taken to have one mean free path λ, which isn't calculated. Correlations that make electrons heavier are left out.", "These are the figures of the magnetic order that is given, and can change much with that order."], "caution": "The crystal's structure or ground state is in some doubt; see the notes after the results.", "values": {"plasma_frequency_eV": 3.17, "rms_fermi_velocity_1e5_m_per_s": 4.74, "resistivity_times_mean_free_path_1e-16_ohm_m2": 24.1, "lowest_plasma_frequency_eV": 1.46, "highest_plasma_frequency_eV": 5.04, "resistivity_times_mean_free_path_along_best_axis_1e-16_ohm_m2": 9.89, "resistivity_times_mean_free_path_along_worst_axis_1e-16_ohm_m2": 91.5, "spin_polarisation_of_current_percent": 15}, "structure": {"cell": {"a": 3.458, "b": 11.811, "c": 6.851}, "sites": [["Sc", "4d", 0, 0.2022, 0], ["Zr", "2a", 0, 0, 0.3883], ["Ru", "2b", 0.5, 0, 0.0448], ["Ru", "4e", 0.5, 0.1236, 0.6706], ["Si", "2a", 0, 0, 0.7968], ["Si", "4e", 0.5, 0.1691, 0.2958]], "relaxed_in": "r²SCAN", "starting_structure": "a calculated one from the Open Quantum Materials Database"}, "ground_state": {"method": "r²SCAN", "program": "dft", "energy_above_hull_meV_per_atom": 2, "magnetic_order": "ferrimagnetic", "kind_of_order_is_decided_in_this_method": false}, "notes_on_the_results": {"notes": ["The plasma frequency is 5.04 eV along a, 1.61 along c and 1.46 along b, with a root mean square of 3.17.", "The resistivity times λ is 9.89 × 10⁻¹⁶ Ω m² along a, 79.9 along c and 91.5 along b, with a harmonic mean of 24.1.", "The mean plasma frequency is 2.40 eV for the majority spin and 2.07 eV for the minority spin, which add in squares. In these sums the two spins have 0.14 and 0.13 states per eV and atom, with root-mean-square velocities of 4.93 and 4.51 × 10⁵ m/s. With one relaxation time, the current's spin polarisation is 15%, in favour of the majority spin.", "The remaining notes are on the crystal's structure and ground state.", "The magnetic order is undecided, since the lowest states are too close to rank with confidence. DFT often gives a metal weak moments that the real one lacks, so this one's may not be real."]}, "run_times": {"this_property": ["r²SCAN single point with band energies, 3 runs (9 atoms, 1,296 k-points, spin-polarised): from 39 s (bands at 100 k-points) to 57 s (bands at 320 k-points) on 16 vCPUs (AMD EPYC), summing to 2.5 min.", "BoltzTraP2, band interpolation and Boltzmann transport, 2 runs (9 atoms, 10 bands): 5 s (100 irreducible k-points) and 5 s (253 irreducible k-points) on 4 vCPUs (AMD EPYC).", "Together these used 41 vCPU-minutes."]}}